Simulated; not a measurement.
{"formula": "HfRh5Zn4", "space_group": "P4/mmm", "property": "optical response and colour of a metal", "method": {"name": "r²SCAN", "program": "dft", "known_error": "In our tests on 21 metals, its reflectance near 633 nm missed the measured one by 4 percentage points in the median, but by 19 to 28 in copper, TiN and AuAl₂, and in an earlier test by 38 in VN."}, "notes": ["The spectrum is that of independent particles, without local fields or spin–orbit coupling. The free electrons' damping isn't calculated, but taken as 0.1 eV. The transitions between bands are smeared by 0.1 eV, and their lifetimes, which would smooth peaks and dips, are left out.", "A reflectance is a flat surface's at normal incidence, and the colour is that of its mirror reflection in daylight. They and ε are means over polarisations. The film is free-standing and has that mean ε, and the sunlight is AM1.5G. The sphere is far smaller than the wavelength, and a value for a range is a mean over photon energy.", "The lowest plasmon is taken as the first energy at which ε₁ rises through zero with an ε₂ under 2, or under 5 if that zero is sharp. The strongest peak of energy loss can lie far higher. Over 8 eV ε₁ often grazes zero, so the plasmon can be many eV wide, and another zero could have counted. Its energy hasn't been tested against measurement."], "structure": {"cell": {"a": 3.094, "c": 14.732}, "sites": [["Hf", "1a", 0, 0, 0], ["Rh", "1d", 0.5, 0.5, 0.5], ["Rh", "2h", 0.5, 0.5, 0.108], ["Rh", "2h", 0.5, 0.5, 0.304], ["Zn", "2g", 0, 0, 0.2116], ["Zn", "2g", 0, 0, 0.4032]], "relaxed_in": "r²SCAN", "starting_structure": "a calculated one from the Alexandria database"}, "values": {"unscreened_plasma_energy_of_free_electrons_eV": 5.1, "least_unscreened_plasma_energy_over_polarisations_eV": 4.61, "polarisation_of_plasmon_and_onset": "across c", "lowest_plasmon_eV": 13.01, "interband_onset_eV": null, "reflectance_percent": {"450 nm": 46, "550 nm": 50, "633 nm": 51, "650 nm": 51}, "permittivity_at_633_nm": {"ε1": -0.45, "ε2": 16}, "interband_ε2": {"0.5 eV": 53, "0.75 eV": 36, "1 eV": 23, "1.25 eV": 19, "1.5 eV": 19, "2 eV": 16, "3 eV": 13, "5 eV": 8.2}, "plasmonic_quality_−ε1/ε2_at_633_nm": 0.03, "colour_CIELAB": {"L*": 76, "a*": -1, "b*": 3, "C*": 3}, "sunlight_absorbed_by_an_opaque_piece_percent": 41, "daylight_through_a_10_nm_film_percent": 28, "width_of_hyperbolic_range_eV": 0.0, "absorption_of_a_small_sphere_in_water_um2_per_um3": {"400 to 700 nm": 17, "700 to 1350 nm": 6.7}, "mean_interband_ε2_from_800_to_2500_nm": 28}, "ground_state": {"method": "r²SCAN", "program": "dft", "energy_above_hull_meV_per_atom": 63, "magnetic_order": "none"}, "notes_on_the_results": {"notes": ["The free electrons' plasma energy is 5.10 eV (5.3 across c and 4.6 along c). The plasmon is given for light polarised across c, where the crystal conducts best. That polarisation's ε₁ first rises through zero at 2.11 eV, but with an ε₂ of 17 that is too damped to count as a plasmon. The lowest zero that is sharp, or has little loss, is the plasmon at 13.01 eV.", "Up to 8 eV, the mean ε₂ of the transitions between bands has a local peak of 10 at 5.4 eV. For light polarised across c, the ε₂ of the transitions between bands is already over 1 at 0.3 eV, the lowest energy that is looked at, so no onset is given. A clear window, in which it stays under 1 just above the plasmon, is looked for only where the plasmon lies under 5 eV.", "At 633 nm, by axis, ε is −0.78 + 17i across c and 0.20 + 14i along c. Depending on the polarisation, it reflects 52% across c and 48% along c, a contrast of 4 points.", "The absorption of a small sphere of it in water has no strong, clear peak between 0.5 and 5 eV, but rises to 48 μm² per μm³ by 5 eV. The sphere's plasmon needs ε₁ near −3.5 and a small ε₂.", "From 6.86 eV to 7.50 eV, ε₁ is negative for one polarisation and positive for another, and that is the widest of several such stretches. But to count as hyperbolic it has to be larger in size than ε₂ in both, and no such range is 0.05 eV wide. Within that stretch it comes nearest at 7.08 eV, where ε is 0.56 + 5.4i across c and −1.5 + 5.0i along c."]}, "run_times": {"this_property": ["r²SCAN single point with independent-particle optics (10 atoms, 392 k-points, 155 bands, k·p interpolation between the k-points): 4.2 min on 4 vCPUs (Intel Xeon)."]}}